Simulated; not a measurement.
{"formula": "Mg3RhPd", "space_group": "Cmcm", "property": "electric field gradients and quadrupole couplings", "method": {"name": "r²SCAN", "program": "our DFT code", "known_error": "In our tests on 74 crystals, 83 quadrupole couplings of various elements lay typically 10% from the measured ones, and within 25% four times in five, though small ones can be far off."}, "notes": ["The gradients are for atoms at rest. Vzz is the tensor's principal value of largest size. A coupling is the size of eQVzz/h, for the isotope's tabulated quadrupole moment Q (Stone, IAEA, INDC(NDS)-0833, 2021). A site's number counts its element's sites in the structure's order.", "The gradient at Pd is what is left of large parts that cancel. In our repeats of gradients over 0.3 × 10²¹ V/m² that passed our other checks, our DFT code's and VASP's sizes differed by over a quarter at 3 of 36 sites of Pd and 12 of 55 of Pt."], "caution": "Some of these results are doubtful; see the notes after them.", "values": {"sites": {"Mg1": {"Vzz_1e21_V_per_m2": -0.6, "asymmetry": 0.75, "Vzz_axis": "along c", "isotope": "25Mg", "quadrupole_coupling_size_MHz": 2.9, "highest_NQR_line_MHz": 0.8}, "Mg2": {"Vzz_1e21_V_per_m2": -0.13, "asymmetry": 0.1, "Vzz_axis": "along b (towards a neighbouring Mg)", "isotope": "25Mg", "quadrupole_coupling_size_MHz": 0.639, "highest_NQR_line_MHz": 0.191}, "Mg3": {"Vzz_1e21_V_per_m2": 0.83, "asymmetry": 0.84, "Vzz_axis": "along b", "isotope": "25Mg", "quadrupole_coupling_size_MHz": 4.01, "highest_NQR_line_MHz": 1.09}, "Rh": {"Vzz_1e21_V_per_m2": 0.53, "asymmetry": 0.47}, "Pd": {"Vzz_1e21_V_per_m2": 1.71, "asymmetry": 0.17, "isotope": "105Pd", "quadrupole_coupling_size_MHz": 27.4, "highest_NQR_line_MHz": 8.16}}}, "structure": {"cell": {"a": 4.442, "b": 16.639, "c": 4.441}, "sites": [["Mg", "4c", 0, 0.0655, 0.25], ["Mg", "4c", 0, 0.2496, 0.25], ["Mg", "4c", 0, 0.4322, 0.25], ["Rh", "4c", 0, 0.8464, 0.25], ["Pd", "4c", 0, 0.6558, 0.25]], "relaxed_in": "r²SCAN", "starting_structure": "a calculated one from the Alexandria database"}, "ground_state": {"method": "r²SCAN", "program": "our DFT code", "energy_above_hull_meV_per_atom": 7, "magnetic_order": "none"}, "notes_on_the_results": {"notes": ["At Rh and Pd, a coarser mesh of k-points may change the gradient by up to a quarter, or by 0.04 × 10²¹ V/m² where it is small.", "Where the asymmetry is near 1, Vzz's sign and axis say little."]}, "run_times": {"this_property": ["Our DFT code, r²SCAN single point with electric field gradients, 2 runs (10 atoms): 14 s (2,400 k-points) and 14 s (1,188 k-points) on 16 vCPUs (AMD EPYC)."]}}